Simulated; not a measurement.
{"formula": "NaCeVO5", "space_group": "C2/c", "property": "Bader charges", "method": {"name": "r²SCAN, with Bader's analysis of the density", "program": "our DFT code", "known_error": "In our tests on over 100 crystals, our DFT code's and VASP's mean charges of an element differed by 0.01 e in the median, and by about 0.3 e at most, in perchlorates, where our DFT code's match a calculation with all the electrons."}, "notes": ["A Bader charge is not an oxidation state: in a salt it's usually smaller, and in an alloy it also counts how the atoms share the space.", "Our own script averages the atoms' charges, and gives any maximum of the density on a bond between two like atoms of a non-metal or metalloid to those atoms.", "The remaining notes are on the crystal's structure and ground state.", "In our tests on thirteen oxides of pentavalent V, the gap in r²SCAN was from 13% narrower than the measured one to 30% wider, and more often wider."], "caution": "The crystal's structure or ground state is in some doubt; see the notes after the results.", "values": {"mean_charges_e": {"Na": 0.91, "Ce": 2.43, "V": 2.26, "O": -1.12}, "mean_basin_volumes_Å3": {"Na": 9.9, "Ce": 16.0, "V": 7.6, "O": 18.0}}, "structure": {"cell": {"a": 7.279, "b": 9.37, "c": 7.815, "beta": 112.38}, "sites": [["Na", "4e", 0, 0.3334, 0.25], ["Ce", "4a", 0, 0, 0], ["V", "4e", 0, 0.6725, 0.25], ["O", "4e", 0, 0.0861, 0.25], ["O", "8f", 0.11, 0.2204, 0.638], ["O", "8f", 0.1694, 0.4375, 0.9054]], "relaxed_in": "r²SCAN", "starting_structure": "a calculated one from the Alexandria database"}, "ground_state": {"method": "r²SCAN", "program": "our DFT code", "energy_above_hull_meV_per_atom": 66, "magnetic_order": "none"}, "notes_on_the_results": {"notes": ["The remaining notes are on the crystal's structure and ground state.", "The crystal's relaxation moved far from the starting structure."]}, "run_times": {"this_property": ["Our DFT code, r²SCAN single point with Bader charges (16 atoms, 160 k-points): 19 s on 16 vCPUs (Intel Xeon)."]}}